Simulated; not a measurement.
{"formula": "ZrZn5", "space_group": "P6/mmm", "property": "relaxed structure and formation energy", "method": {"name": "r²SCAN", "program": "dft", "known_error": "On alloys and other crystals with few anions or none in our tests, it missed measured formation enthalpies by 0.05 eV per atom and volumes by 1.5% on average. Its competing phases and elements may have used any of our builds. Put on one zero, their energies agreed within 0.13 meV per atom in nine of ten, but about one magnetic run in fifty ended in another state."}, "notes": ["A learned potential took the relaxation's first steps, and DFT finished it. No distortion of lower symmetry was looked for, except any that an order of spins or orbitals brings, so the crystal may be unstable against one.", "The hull is built from a list of measured and predicted phases of these elements, in the same method. Most of those were relaxed by a learned potential and then loosely by DFT, which in a few left the potential's cell as it was.", "In our tests the cohesive energies of 22 transition metals missed by 0.4 eV per atom on average, and a compound carries its elements' errors in proportion.", "The states at the Fermi level are averaged over about 0.1 eV.", "A label such as Zn1 counts that element's sites, in the structure's order.", "The formation energy is relative to ω-Zr (lower in r²SCAN than its usual form) and hcp Zn."], "structure": {"cell": {"a": 5.121, "c": 4.059}, "sites": [["Zr", "1a", 0, 0, 0], ["Zn", "2c", "1/3", "2/3", 0], ["Zn", "3g", 0.5, 0, 0.5]], "relaxed_in": "r²SCAN", "before_relaxation": {"source": "a calculated one from the Alexandria database", "space_group": "P6/mmm", "cell": {"a": 5.18, "c": 4.119}, "sites": [["Zr", "1a", 0, 0, 0], ["Zn", "2c", "1/3", "2/3", 0], ["Zn", "3g", 0.5, 0, 0.5]]}}, "values": {"formation_energy_eV_per_atom": -0.193, "energy_above_hull_meV_per_atom": 60, "cohesive_energy_eV_per_atom": 2.37, "band_gap_eV": 0.0, "states_at_fermi_level_per_eV_per_atom": 0.33, "unenhanced_sommerfeld_coefficient_mJ_per_K2_per_mol_of_atoms": 0.78, "density_g_per_cm3": 7.53, "volume_Å3_per_atom": 15.36, "magnetic_order": "none", "dimensions_of_bonding": 3, "is_polar": false, "nearest_neighbours_Å": {"Zn–Zn": 2.51, "Zr–Zn": 2.96}, "neighbours": {"Zr": "18 Zn (6 at 2.96 and 12 at 3.27 Å)", "Zn1": "9 Zn (6 at 2.51 and 3 at 2.96 Å) and 3 Zr at 2.96 Å", "Zn2": "8 Zn (4 at 2.51 and 4 at 2.56 Å) and 4 Zr at 3.27 Å [icosahedron]"}, "lowest_mixture_of_other_formulas": [{"formula": "ZrZn4", "space_group": "Fm-3m", "share_of_atoms": 0.614, "formation_energy_eV_per_atom": -0.284, "structure_is_by_analogy": true}, {"formula": "Zr5Zn39", "space_group": "C2/m", "share_of_atoms": 0.386, "formation_energy_eV_per_atom": -0.203, "structure_is_from": "the Materials Project"}], "energy_above_that_mixture_meV_per_atom": 60}, "notes_on_the_results": {"notes": ["Another structure of this formula, one from Alexandria in space group Cmmm, lies 1 meV per atom above the crystal, which counts as a tie, and its volume is about 2% larger.", "The relaxed crystal is itself among the listed phases, one built by analogy with a form of ZrBe₅.", "No lower state came from starting with parallel or opposed spins."]}, "run_times": {"relaxation_and_ground_state": ["The learned potential PET-MAD, first guess at the structure, which DFT may not use (6 atoms): 17 s on 4 vCPUs (AMD EPYC).", "r²SCAN single point, 11 runs: from 6 s (6 atoms, 432 k-points, light settings) to 31 s (12 atoms, 216 k-points, spin-polarised, light settings) on 4 vCPUs (Intel Xeon), summing to 2.1 min.", "r²SCAN single point (12 atoms, 240 k-points, spin-polarised, light settings): 11 s on 16 vCPUs (Intel Xeon).", "r²SCAN relaxation (6 atoms, 576 k-points, 4 steps): 20 s on 4 vCPUs (Intel Xeon).", "r²SCAN single point with band energies (6 atoms, 640 k-points, bands at 209 k-points): 11 s on 4 vCPUs (Intel Xeon).", "Together these used 14 vCPU-minutes."]}}